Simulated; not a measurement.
{"formula": "Ca2Ga2Se2S3", "space_group": "P-3m1", "property": "lattice thermal conductivity", "of": {"temperature_K": 300}, "method": {"name": "the phonons' Boltzmann equation with three-phonon, four-phonon and isotope scattering, and wave-like tunnelling between branches, on forces from r²SCAN+rVV10", "program": "The DFT code, phono3py 4.13 and FourPhonon 1.3, with our own scripts for the force constants", "known_error": "In our test of r²SCAN+rVV10 near 300 K on 14 crystals of layers or chains, and none of molecules, it was typically a factor of 1.4 from the measured value, and mostly too high."}, "notes": ["The crystal is taken as perfectly ordered, and any mixing of its elements on one kind of site, as in a solid solution, would usually lower the conductivity, and greatly if their masses differ widely.", "The conductivity is a mean over directions, for the perfect lattice as it is at 0 K, whether or not that survives to this temperature.", "The force constants were fitted to the forces in 100 randomly displaced supercells, with Born charges found by perturbation theory with r²SCAN.", "Across weak bonds the value is the least sure: in three layered crystals, other random supercells moved it by 11 to 24%, and the ratio of the best direction to the worst by up to 37%.", "The strongest bonds set the cubic forces' share, which says little of a loosely held atom.", "The carriers' medians are weighted by the heat that each mode carries, and that of the free path needn't be the product of the other two. These medians follow whichever modes still carry the heat, so more scattering can raise them.", "The carriers' speed along a direction is only its part that way, and the figures that name no direction are of the mean.", "Branches are counted from the lowest at each wavevector.", "The phonons' mesh has 867 wavevectors, and a listed mode's share of the heat is that of all its equivalent wavevectors together. The modes nearest Γ also stand for the longer waves that the mesh misses, so their shares, and those of the lowest frequencies, depend on the mesh.", "Tunnelling between branches is in the conductivity, and is left out of the shares of the heat and of the medians.", "The grains' walls are taken to scatter every phonon. The values by axis within one grain include tunnelling.", "An element's sites are numbered in the order in which the structure lists them.", "Wavevectors q are in the reciprocal axes of the conventional cell.", "The remaining notes are on the crystal's structure and ground state.", "The gap in r²SCAN+rVV10 is typically 20 to 30% too narrow, by our tests."], "structure": {"cell": {"a": 3.933, "c": 16.138}, "sites": [["Ca", "2d", "1/3", "2/3", 0.1033], ["Ga", "2d", "1/3", "2/3", 0.6662], ["Se", "2d", "1/3", "2/3", 0.3991], ["S", "1a", 0, 0, 0], ["S", "2d", "1/3", "2/3", 0.8012]], "relaxed_in": "r²SCAN+rVV10", "starting_structure": "a calculated one, made by putting other elements into a structure from the Materials Project or the Crystallography Open Database and relaxing it with the learned potential PET-OMat"}, "values": {"conductivity_W_per_m_K": 9.5, "conductivity_by_axis_W_per_m_K": {"a": 14, "b": 14, "c": 1.3}, "isotopically_pure_conductivity_W_per_m_K": 9.8, "conductivity_in_100_nm_grains_W_per_m_K": 5.9, "conductivity_by_axis_within_one_100_nm_grain_W_per_m_K": {"a": 8.5, "b": 8.5, "c": 0.73}, "frequency_below_which_heat_is_carried_in_100_nm_grains_cm-1": {"50%": 74, "90%": 138}, "percent_of_heat_by_the_lowest_three_branches_in_100_nm_grains": 42, "lattice_thermal_diffusivity_mm2_per_s": 6.0, "isochoric_heat_capacity_MJ_per_m3_K": 1.59, "heat_carriers": {"median_free_path_nm": 54, "median_speed_km_per_s": 2.4, "median_lifetime_ps": 21, "percent_of_heat_capacity_that_carries_half_the_heat": 2.9}, "heat_carriers_along_the_best_direction": {"median_speed_km_per_s": 2.0, "median_lifetime_ps": 20, "percent_of_heat_capacity_that_carries_half_the_heat": 2.0}, "heat_carriers_along_the_worst_direction": {"median_speed_km_per_s": 0.98, "median_lifetime_ps": 46, "percent_of_heat_capacity_that_carries_half_the_heat": 0.23}, "frequency_below_which_heat_is_carried_cm-1": {"50%": 63, "90%": 121}, "percent_of_heat_by_frequency_cm-1": {"0 to 20": 5, "20 to 40": 22, "40 to 60": 20, "60 to 80": 23, "80 to 100": 14, "100 to 120": 6, "120 to 140": 4, "140 to 160": 1, "over 160": 5}, "percent_of_heat_by_branch": {"1": 18, "2": 17, "3": 17, "4": 11, "5": 7, "6": 7, "7 to 27": 24}, "modes_that_carry_the_most_heat": [{"branch": 3, "at": "q = (1/17, 0, 0)", "equivalent_wavevectors": 6, "frequency_cm-1": 29, "speed_km_per_s": 4.9, "lifetime_ps": 80, "percent_of_heat": 4.3}, {"branch": 2, "at": "q = (1/17, 0, 0)", "equivalent_wavevectors": 6, "frequency_cm-1": 16, "speed_km_per_s": 2.8, "lifetime_ps": 140, "percent_of_heat": 2.4}, {"branch": 3, "at": "q = (1/17, 0, 1/3)", "equivalent_wavevectors": 6, "frequency_cm-1": 32, "speed_km_per_s": 3.7, "lifetime_ps": 59, "percent_of_heat": 2.2}, {"branch": 3, "at": "q = (0, 1/17, 1/3)", "equivalent_wavevectors": 6, "frequency_cm-1": 33, "speed_km_per_s": 3.8, "lifetime_ps": 57, "percent_of_heat": 2.2}, {"branch": 1, "at": "q = (1/17, 0, 0)", "equivalent_wavevectors": 6, "frequency_cm-1": 12, "speed_km_per_s": 2.4, "lifetime_ps": 130, "percent_of_heat": 1.9}, {"branch": 4, "at": "q = (1/17, 1/17, 0)", "equivalent_wavevectors": 6, "frequency_cm-1": 48, "speed_km_per_s": 4.2, "lifetime_ps": 45, "percent_of_heat": 1.6}, {"branch": 4, "at": "q = (1/17, 1/17, 1/3)", "equivalent_wavevectors": 12, "frequency_cm-1": 47, "speed_km_per_s": 2.9, "lifetime_ps": 42, "percent_of_heat": 1.2}, {"branch": 2, "at": "q = (0, 1/17, 1/3)", "equivalent_wavevectors": 6, "frequency_cm-1": 21, "speed_km_per_s": 2.4, "lifetime_ps": 76, "percent_of_heat": 1.2}], "heat_capacity_weighted_anharmonic_linewidth_percent_of_frequency": 1.0, "cubic_forces_at_classical_thermal_displacements_percent_of_harmonic": 19, "four_phonon_percent_of_heat_carrying_phonons_scattering": 7, "tunnelling_percent_of_conductivity": 2}, "ground_state": {"method": "r²SCAN+rVV10", "program": "dft", "energy_above_hull_meV_per_atom": 35, "magnetic_order": "none"}, "notes_on_the_results": {"notes": ["The conductivity would be 9% higher without four-phonon scattering, and 8% lower in the relaxation-time approximation.", "Our own correction for the longest sound waves, which phono3py's mesh samples poorly, gives 7% of the conductivity.", "By the fitted force constants, the lowest optical mode at Γ is 34 cm⁻¹, moving the atoms mostly perpendicular to c, with 50% of its kinetic energy on Se and 48% on Ga; and the lowest mode of the waves that double the cell, at A, is 16 cm⁻¹, moving the atoms mostly perpendicular to c, with 29% of its kinetic energy on Se, 26% on Ga, 24% on S (16% on S2) and 21% on Ca. Under 40 cm⁻¹ the fit can be off by tens of cm⁻¹, and can hide a weak instability. A mode can be low because its atoms are heavy, so these shares needn't show which atom is held most loosely.", "A separate calculation of its harmonic spectrum, by frozen waves, found no imaginary mode at its own wavevectors."]}, "run_times": {"this_property": ["Drawing of randomly displaced supercells: 1 s on 4 vCPUs (AMD EPYC).", "r²SCAN+rVV10 single point, 86 runs: from 7 s (36 atoms, 9 k-points) to 26 s (45 atoms, 24 k-points) on 16 vCPUs (AMD EPYC), summing to 15 min.", "r²SCAN+rVV10 single point, 18 runs (27 atoms): from 15 s (9 k-points) to 22 s (10 k-points) on 4 vCPUs (AMD EPYC), summing to 5.5 min.", "r²SCAN DFPT permittivity and Born charges with their ground state (9 atoms, 144 k-points, further k-points of its own for the field's response): 27 s on 16 vCPUs (AMD EPYC).", "phono3py and FourPhonon, phonon Boltzmann transport with three-phonon scattering and randomly sampled four-phonon processes, after a fit of force constants to given forces (9 atoms, 867 three-phonon q-points): 3.7 min on 16 vCPUs (AMD EPYC).", "Together these used 5.4 vCPU-hours."]}}